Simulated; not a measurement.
{"formula": "Ca4Sb2S", "space_group": "I-42d", "property": "surface energy and band edges", "of": {"face": "(0 0 1)", "terminations": ["half a plane of Ca, with S at 0.51 Å beneath it as cut", "half a plane of Ca, with 2 Sb at 0.67 Å beneath it as cut"]}, "method": {"name": "r²SCAN+rVV10 on a slab", "program": "dft"}, "notes": ["The cut leaves half of one plane on each side, and a face that ends in a whole plane can have very different values.", "The cut breaks 12.1 Ca–Sb (3.05 to 3.39 Å) and 1.2 Ca–S (2.94 Å) bonds per nm², besides 6.0 Ca–S (3.41 Å) contacts, for the two new faces together.", "The slab's two sides differ, so its energy and stress are their means, and any pair of numbers is in the order of the terminations.", "The slab is bare and stoichiometric. A learned potential (PET-OMat) chose its cut.", "The values leave out spin–orbit coupling.", "The remaining notes are on the crystal's structure and ground state.", "The gap in r²SCAN+rVV10 is typically 20 to 30% too narrow, by our tests.", "With spin–orbit coupling a gap in r²SCAN+rVV10 is usually too narrow, so it needn't be nearer the real one than the gap without."], "caution": "Some of these results are doubtful; see the notes after them.", "structure": {"cell": {"a": 9.103, "c": 9.419}, "sites": [["Ca", "16e", 0.071, 0.1903, 0.3041], ["Sb", "8d", 0.3724, 0.25, 0.125], ["S", "4a", 0, 0, 0]], "relaxed_in": "r²SCAN+rVV10", "starting_structure": "a calculated one from the Materials Project", "slab": {"atoms": 70, "thickness_A": 23.5, "surface_cell": {"a": 9.1, "b": 9.1, "gamma": 90.0}}}, "values": {"mean_surface_energy_J_per_m2": null, "ionisation_energy_eV": null, "electron_affinity_eV": null}, "ground_state": {"method": "r²SCAN+rVV10", "program": "dft", "energy_above_hull_meV_per_atom": 68, "magnetic_order": "none"}, "notes_on_the_results": {"notes": ["As cut, the slab has an electric field inside, from a polar cut or from charge that passes between its sides, and it wasn't relaxed. Another termination of this face needn't have one. Such a field tilts a slab's levels, and makes its energy depend on its thickness. So its figures are unreliable, and none is given as a value."], "on_the_method": {"known_error": "None applies, since it gives no value."}}, "run_times": {"this_property": ["The learned potential PET-OMat, first guess at the structure, which DFT may not use (14 atoms): 7 s on 4 vCPUs (Intel Xeon).", "The learned potential PET-OMat, screening and relaxations of candidate slabs, 5 runs (at most 128 atoms): from 71 s (1 face) to 5.4 min (12 faces) on 16 vCPUs, summing to 12 min.", "r²SCAN+rVV10 single point, 32 runs: from 8 s (28 atoms, 9 k-points, cell with vacuum) to 8.9 min (140 atoms, 18 k-points, cell with vacuum) on 16 vCPUs, summing to 74 min.", "r²SCAN+rVV10 single point, 5 runs (14 atoms): from 17 s (54 k-points) to 51 s (42 k-points) on 4 vCPUs (Intel Xeon), summing to 2.7 min.", "r²SCAN+rVV10 relaxation in a fixed cell, 8 runs (cell with vacuum): from 19 s (42 atoms, 4 k-points, 5 steps) to 5.3 min (140 atoms, 6 k-points, 6 steps) on 16 vCPUs, summing to 12 min.", "r²SCAN+rVV10 single point with band energies, 3 runs (cell with vacuum): from 83 s (42 atoms, 16 k-points, bands at 20 k-points) to 7.3 min (140 atoms, 8 k-points, bands at 10 k-points) on 16 vCPUs (AMD EPYC), summing to 12 min.", "r²SCAN+rVV10 single point with band energies, 2 runs (14 atoms, bands at 1 k-point): 14 s (45 k-points) and 15 s (3×3×3 k-mesh) on 4 vCPUs (Intel Xeon).", "HSE06 single point, 4 runs: from 39 s (14 atoms, 45 k-points) to 5.0 min (56 atoms, 6 k-points, cell with vacuum) on 16 vCPUs, summing to 12 min.", "Together these used 33 vCPU-hours.", "These runs were for 9 cuts of its faces together."]}}